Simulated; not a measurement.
{"formula": "Ca2Sb", "space_group": "I4/mmm", "property": "point defect", "of": {"defect": "As on Sb's site"}, "method": {"name": "r²SCAN+rVV10 supercell at one k-point, searched from several starting structures in PBEsol, corrected for its size, and set against HSE06's band edges", "program": "VASP 6.6.1, with our DFT code for the band edges and the permittivity, and pydefect 0.10.1 for the correction", "known_error": "This sort of defect wasn't checked systematically, but donors' levels deeper than 0.1 eV were 0.4 eV from measured ones on average, and anion vacancies' 0.6 eV; formation energies were 0.5 eV off for Schottky and Frenkel pairs, nearly all in halides, and a like calculation of neutral oxygen vacancies was 0.8 eV off; those tests had no host whose gap r²SCAN closes."}, "notes": ["The band edges are HSE06's, by our DFT code, 0.4 eV apart. Aligned by the mean electrostatic potential, HSE06's valence-band top lies 0.19 eV below r²SCAN+rVV10's, and its conduction-band bottom 0.17 eV above r²SCAN+rVV10's, whose gap is 0.08 eV with the supercell's settings. Spin–orbit coupling is left out, and may narrow that gap by up to a few tenths of an eV. Unless it is said below, a deep level stays put while those edges move, so its depth changes by that edge's shift.", "An electron that might trap itself beside it wasn't sought. Only the nearest neighbours are listed, so longer bonds may be left out."], "caution": "Some of these results are doubtful; see the notes after them.", "structure": {"cell": {"a": 4.74, "c": 16.645}, "sites": [["Ca", "4c", 0, 0.5, 0], ["Ca", "4e", 0, 0, 0.1752], ["Sb", "4e", 0, 0, 0.3644]], "relaxed_in": "r²SCAN+rVV10", "starting_structure": "a calculated one from the Materials Project"}, "values": {"stable_charges": null, "transition_levels": null, "formation_energy_with_fermi_level_at_valence_band_top_eV": null, "formation_energy_with_fermi_level_in_mid_gap_eV": null}, "ground_state": {"method": "r²SCAN+rVV10", "program": "our DFT code", "energy_above_hull_meV_per_atom": 0, "magnetic_order": "none"}, "notes_on_the_results": {"notes": ["Charges from +2 to −2 were calculated, in a supercell of 48 atoms whose images lie 9.5 Å apart. There, at one mean-value k-point, away from Γ, VASP relaxed 15 defect structures with PBEsol, and then, with r²SCAN+rVV10, the best at each charge that the defect held. A relaxation stops, often at its first step in the second functional, once it is predicted to gain under 4 meV more in the first or 8 meV in the second, and that gain is counted. One that runs out of steps may have up to 50 meV left. The size correction (after Kumagai and Oba) uses a static permittivity of 17 to 20 by axis, from our DFT code's perturbation theory with r²SCAN. That functional gives this crystal a direct gap of only 0.19 eV, so the permittivity is a rough one, from a coarse k-mesh that avoids the points of high symmetry.", "The defect's levels aren't settled, since not every starting structure settled in the search for a distortion that traps a hole there.", "What follows is what came out all the same, and none of it is settled. The states that are counted give no level in the gap.", "At a charge of 0, it has 9 Ca at 3.08 to 3.39 Å, where Sb had 9 Ca at 3.15 to 3.42 Å.", "Formation energy, not settled: 0.48 eV with the Fermi level in mid-gap (0.48 eV at the valence-band top and 0.48 eV at the conduction-band bottom), under the conditions of growth that favour the defect most, with chemical potentials, counted from the elements at 0 K, of −3.75 eV for As and −3.20 eV for Sb, in equilibrium with elemental Ca and solid Ca₅Sb₂As (structure by analogy).", "Not every starting structure settled in the search for a distortion that traps a hole at a charge of 0, so a lower state at a charge of +1 may have been missed.", "The remaining notes are on the crystal's structure and ground state.", "In r²SCAN+rVV10, a gap as narrow as this crystal's is often half the real one, or less."]}, "run_times": {"this_property": ["Our DFT code, r²SCAN single point, 2 runs (6 atoms): 4 s (75 k-points) and 7 s (243 k-points) on 4 vCPUs (AMD EPYC).", "Our DFT code, r²SCAN single point with band energies, 2 runs (6 atoms, 147 k-points): 8 s (bands at 10 k-points) and 9 s (bands at 67 k-points) on 4 vCPUs (AMD EPYC).", "Our DFT code, HSE06 single point with band energies, 2 runs (6 atoms, 72 k-points): 44 s (bands at 2 k-points) and 61 s (bands at 3 k-points) on 16 vCPUs (Intel Xeon).", "Our DFT code, r²SCAN single point with band energies (6 atoms, 147 k-points, bands at 4 k-points): 11 s on 4 vCPUs (Intel Xeon).", "Our DFT code, r²SCAN DFPT permittivity and Born charges with their ground state (6 atoms, 75 k-points): 7.8 min on 4 vCPUs (Intel Xeon).", "Our DFT code, r²SCAN DFPT Γ-point phonons with their ground state (6 atoms, 75 k-points): 21 min on 4 vCPUs (Intel Xeon).", "pydefect, finite-size charge corrections, 12 runs: 2 to 4 s each on 4 vCPUs (AMD EPYC), summing to 35 s.", "Its runs, timed or not, include those on the perfect crystal, and any on an element, but not those behind its hull of competing phases."]}}